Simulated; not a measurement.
{"material": "Ga(010) on MgF₂(100) (rutile structure)", "family": "metal films on oxides and halides", "design": {"metal": "Ga(010)", "substrate": "MgF2(100)"}, "interface": "Ga(010) on MgF₂(100) (rutile structure)", "metal_structure": "α-gallium", "model": "A clean film on a clean face, at 0 K. It is strained to a common cell with at least six of its atoms to a layer, and never to a smaller one or a multiple of that, even where the two lattices match, so it usually meets the face at many different sites. The work of adhesion is the work to part them, or twice the metal's surface energy if that is less. The contact angle follows from it by the Young–Dupré equation.", "method": "r²SCAN+rVV10 with PAW at 450 eV, in the DFT code. The learned potential PET-MAD searched for the face's reconstruction and the film's placing, and DFT relaxed the lowest that it found, with the ceramic's lower half held and the film's outer layers rigid. There is no dipole correction. Each material's crystal and surface energy, and an insulator's band edges, were calculated once beforehand, and aren't among this design's timed runs.", "check_against_measurements": {"summary": "The work of adhesion was compared with published wetting, mostly read at second hand (Harding 1970, Ogino 1973, Li 1992, Gladkikh 2015, and others). Nearly all is of liquid drops, whose works were divided by 0.78, the median ratio of the liquids' measured tensions to the calculated surface energies. On 46 pairs, changes were 0.73 J/m² off, against 0.84 for predicting none, but changes of substrate alone were no better than predicting none, and Fe, Co and Ni on silica came out about 1 J/m² too low. So the least change is supported only for a change of metal. A single contact angle, fitted to all pairs, does better, at 0.60. Pairs that reacted in the laboratory were left out, though some are allowed here, such as Ti on MgO. The angle was not scored, and the height and the barrier are unchecked. Three pairs that were found later, on Y₂O₃ and BaTiO₃, were missed by 0.4 to 0.6 J/m², and leave those figures nearly as they are. Only 16 of the listed crystals were compared, so the rest are unchecked, as are films of Sb, Bi and compounds.", "properties": {"work of adhesion": {"bar": "missed, with an error in a change of 0.73 J/m² where at most 0.45 was allowed, and 73% of signs right where 80% were needed", "least_change_taken_as_resolved": "0.8 J/m²"}}, "failed": {"a work of adhesion's change between two substrates": "an error in a change of 0.68 J/m², against a bar of 0.45 and 0.60 for predicting no change"}}, "known_limit": "The work to part is the strained film's, while the metal's surface energy is the unstrained one. The contact angle, the cap on the work of adhesion and any interface energy therefore mix the two, and may be biased where the strain changes the film's area by over 5%, as it does in this cell. The size of that bias wasn't calculated.", "caution": "Some of these results are doubtful; see the notes after them.", "work_of_adhesion_J_per_m2": 0.26, "work_to_part_J_per_m2": 0.26, "work_to_part_before_sides_relax_J_per_m2": 0.3, "work_to_part_by_PET_MAD_J_per_m2": 0.1, "contact_angle_degrees": 143, "metal_surface_energy_J_per_m2": 1.32, "ceramic_surface_energy_mean_of_both_faces_J_per_m2": 1.01, "first_layer_above_highest_ceramic_atom_angstrom": 2.57, "first_layer_to_nearest_ceramic_atom": {"Ga–F": {"least_angstrom": 2.95, "mean_angstrom": 3.33}, "Ga–Mg": {"least_angstrom": 3.2, "mean_angstrom": 3.94}}, "in_the_top_angstrom_of_a_cell_of_the_bare_face": "1 F and 1 Mg", "area_angstrom2": 56.0, "film_principal_strains": [-0.0291, -0.041], "angle_as_laid_between_film_shortest_in_plane_bond_and_face_shortest_repeat_degrees": 11.7, "k_mesh": [5, 3, 1], "electron_barrier_with_HSE06_edges_eV": 3.03, "ceramic_HSE06_gap_on_its_mesh_eV": 9.54, "barrier_range_over_the_middle_atoms_eV": 0.18, "barrier_definition": "The bulk's HSE06 conduction edge, lined up on the electrostatic potential at the slab's middle atoms, less the slab's r²SCAN+rVV10 Fermi level. The range is the span of those atoms' line-ups. That span is between single sites of a thin, relaxed slab, and isn't the mean's error. In 173 test designs the innermost atoms alone moved the mean by at most about 0.25 eV.", "bulk_HSE06_and_r2SCAN_edges_seconds_on_16_CPUs": 7, "crystals": ["Ga is indexed in Cmce, with a = 4.461 Å, b = 7.564 Å, c = 4.491 Å, as DFT relaxed it."], "structure_relaxed_by_PET_MAD": {"cell_angstrom": [[0.0, -6.076, 0.0], [9.209, -3.038, 0.0], [0.0, 0.0, 32.378]], "elements": ["F", "F", "F", "F", "Mg", "Mg", "Mg", "Mg", "F", "F", "F", "F", "F", "F", "F", "F", "Mg", "Mg", "Mg", "Mg", "F", "F", "F", "F", "F", "F", "F", "F", "Mg", "Mg", "Mg", "Mg", "F", "F", "F", "F", "F", "F", "F", "F", "Mg", "Mg", "Mg", "Mg", "F", "F", "F", "F", "Ga", "Ga", "Ga", "Ga", "Ga", "Ga", "Ga", "Ga", "Ga", "Ga", "Ga", "Ga", "Ga", "Ga", "Ga", "Ga", "Ga", "Ga", "Ga", "Ga", "Ga", "Ga", "Ga", "Ga", "Ga", "Ga", "Ga", "Ga", "Ga", "Ga", "Ga", "Ga", "Ga", "Ga", "Ga", "Ga"], "positions_angstrom": [[1.627, -6.079, 5.5], [1.627, -3.041, 5.5], [6.231, -6.079, 5.5], [6.231, -3.041, 5.5], [2.238, -4.56, 6.459], [2.238, -1.522, 6.459], [6.842, -4.56, 6.459], [6.842, -7.598, 6.459], [3.306, -6.078, 7.314], [3.306, -3.04, 7.314], [7.91, -6.078, 7.314], [7.91, -3.04, 7.314], [0.943, -4.559, 7.907], [0.943, -1.52, 7.907], [5.547, -4.559, 7.907], [5.547, -7.597, 7.907], [4.606, -6.077, 8.783], [4.606, -3.039, 8.783], [0.001, -3.039, 8.783], [0.001, -0.001, 8.783], [3.696, -4.557, 9.692], [3.696, -1.519, 9.692], [8.3, -4.557, 9.692], [8.3, -7.596, 9.692], [1.373, -6.078, 10.216], [1.373, -3.041, 10.216], [5.985, -6.078, 10.228], [5.984, -3.041, 10.229], [2.305, -4.56, 11.079], [2.305, -1.521, 11.079], [6.918, -4.56, 11.097], [6.918, -7.597, 11.097], [3.247, -6.079, 11.975], [3.247, -3.042, 11.971], [7.855, -6.08, 12.017], [7.852, -3.041, 12.017], [1.015, -4.563, 12.574], [1.01, -1.524, 12.568], [5.618, -4.562, 12.591], [5.616, -7.597, 12.587], [4.538, -6.079, 13.413], [4.543, -3.041, 13.403], [9.185, -6.082, 13.432], [9.18, -3.044, 13.435], [3.92, -4.556, 14.393], [3.917, -1.527, 14.385], [8.642, -4.565, 14.47], [8.635, -7.602, 14.469], [8.854, -9.684, 18.304], [5.692, -6.418, 17.242], [11.736, -12.546, 17.19], [11.5, -9.246, 17.414], [8.444, -12.14, 17.415], [5.246, -9.111, 17.458], [7.12, -7.81, 19.199], [3.951, -4.775, 19.181], [10.665, -11.164, 19.394], [9.97, -7.543, 19.226], [6.628, -10.712, 19.249], [13.17, -10.528, 19.231], [10.328, -8.048, 21.671], [7.258, -11.086, 21.671], [4.189, -8.048, 21.671], [9.806, -10.57, 21.671], [6.736, -7.532, 21.671], [12.875, -13.608, 21.671], [8.793, -6.529, 23.096], [5.724, -9.567, 23.096], [11.863, -9.567, 23.096], [8.271, -9.051, 23.096], [5.202, -6.012, 23.096], [11.341, -12.089, 23.096], [8.793, -9.567, 25.453], [5.724, -6.529, 25.453], [11.863, -12.605, 25.453], [11.341, -9.051, 25.453], [8.271, -12.089, 25.453], [5.202, -9.051, 25.453], [7.258, -8.048, 26.878], [4.189, -5.01, 26.878], [10.328, -11.086, 26.878], [9.806, -7.532, 26.878], [6.736, -10.57, 26.878], [12.875, -10.57, 26.878]]}, "structure_relaxed_by_DFT": {"cell_angstrom": [[0.0, -6.076, 0.0], [9.209, -3.038, 0.0], [0.0, 0.0, 32.378]], "elements": ["F", "F", "F", "F", "Mg", "Mg", "Mg", "Mg", "F", "F", "F", "F", "F", "F", "F", "F", "Mg", "Mg", "Mg", "Mg", "F", "F", "F", "F", "F", "F", "F", "F", "Mg", "Mg", "Mg", "Mg", "F", "F", "F", "F", "F", "F", "F", "F", "Mg", "Mg", "Mg", "Mg", "F", "F", "F", "F", "Ga", "Ga", "Ga", "Ga", "Ga", "Ga", "Ga", "Ga", "Ga", "Ga", "Ga", "Ga", "Ga", "Ga", "Ga", "Ga", "Ga", "Ga", "Ga", "Ga", "Ga", "Ga", "Ga", "Ga", "Ga", "Ga", "Ga", "Ga", "Ga", "Ga", "Ga", "Ga", "Ga", "Ga", "Ga", "Ga"], "positions_angstrom": [[1.627, -6.079, 5.5], [1.627, -3.041, 5.5], [6.231, -6.079, 5.5], [6.231, -3.041, 5.5], [2.238, -4.56, 6.459], [2.238, -1.522, 6.459], [6.842, -4.56, 6.459], [6.842, -7.598, 6.459], [3.306, -6.078, 7.314], [3.306, -3.04, 7.314], [7.91, -6.078, 7.314], [7.91, -3.04, 7.314], [0.943, -4.559, 7.907], [0.943, -1.52, 7.907], [5.547, -4.559, 7.907], [5.547, -7.597, 7.907], [4.606, -6.077, 8.783], [4.606, -3.039, 8.783], [0.001, -3.039, 8.783], [0.001, -0.001, 8.783], [3.696, -4.557, 9.692], [3.696, -1.519, 9.692], [8.3, -4.557, 9.692], [8.3, -7.596, 9.692], [1.377, -6.085, 10.203], [1.375, -3.044, 10.203], [5.987, -6.084, 10.229], [5.987, -3.045, 10.229], [2.308, -4.568, 11.089], [2.315, -1.525, 11.098], [6.913, -4.567, 11.128], [6.914, -7.604, 11.128], [3.277, -6.078, 11.928], [3.27, -3.057, 11.915], [7.864, -6.087, 12.008], [7.863, -3.05, 12.006], [1.016, -4.576, 12.57], [1.008, -1.534, 12.56], [5.62, -4.57, 12.628], [5.619, -7.617, 12.629], [4.519, -6.098, 13.441], [4.512, -3.056, 13.404], [9.197, -6.096, 13.436], [9.188, -3.064, 13.437], [3.739, -4.569, 14.291], [3.644, -1.549, 14.207], [8.617, -4.581, 14.451], [8.602, -7.622, 14.434], [9.074, -10.064, 18.387], [6.11, -6.791, 16.127], [11.572, -12.132, 16.425], [11.429, -9.529, 17.123], [8.353, -12.23, 17.22], [5.258, -9.172, 16.829], [7.15, -8.135, 18.574], [3.709, -4.592, 18.396], [11.449, -11.445, 19.184], [10.021, -7.616, 18.396], [6.474, -10.819, 18.516], [13.758, -10.086, 18.475], [10.246, -7.874, 20.968], [7.177, -10.912, 20.968], [4.107, -7.874, 20.968], [9.724, -10.396, 20.968], [6.655, -7.357, 20.968], [12.794, -13.434, 20.968], [8.712, -6.355, 22.392], [5.642, -9.393, 22.392], [11.781, -9.393, 22.392], [8.19, -8.876, 22.392], [5.12, -5.838, 22.392], [11.259, -11.915, 22.392], [8.712, -9.393, 24.749], [5.642, -6.355, 24.749], [11.781, -12.431, 24.749], [11.259, -8.876, 24.749], [8.19, -11.915, 24.749], [5.12, -8.876, 24.749], [7.177, -7.874, 26.174], [4.107, -4.836, 26.174], [10.246, -10.912, 26.174], [9.724, -7.357, 26.174], [6.655, -10.396, 26.174], [12.794, -10.396, 26.174]]}, "notes_on_the_results": {"warnings": ["Ga(010) is a costly face of α-Ga (1.32 J/m², against 0.75 for (100) by the same method), so it overstates how strongly gallium can hold."]}, "run_times": ["search of a film's placings with PET-MAD (84 atoms): 72 s on 16 vCPUs (AMD EPYC).", "r²SCAN+rVV10 relaxation of a slab, 5 runs (36 to 84 atoms): 32 to 647 s each on 16 vCPUs (AMD EPYC).", "r²SCAN+rVV10 levels of a slab (84 atoms): 52 s on 16 vCPUs (AMD EPYC)."]}